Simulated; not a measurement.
{"material": "amorphous Ta₅₉Ba₂₃Si₁₈ oxide", "nominal_atomic_percent": {"Ba": 7.5, "O": 67.37, "Si": 5.87, "Ta": 19.25}, "how_its_cells_were_made": "The learned potential PET-MAD-S 1.6 cooled 6 melts of about 104 atoms (starting temperature 4000 to 4500 K) at 88 to 99 K/ps, with its pressure corrected to DFT's, to 45% of their starting temperature, and then to 300 K in a few ps. VASP, in r²SCAN+rVV10 without spin, then relaxed each glass's atoms and volume at 0 K. Springs kept the hot anions from pairing. So fast a quench leaves more disorder than a real glass has, and the composition may really crystallise or unmix.", "cell": "Number 3 of 6. One cell's values scatter about the glass's.", "atoms_in_the_cell": {"Ba": 8, "O": 70, "Si": 6, "Ta": 20}, "structure": {"method": "A learned potential's quench, last relaxed in r²SCAN+rVV10 by our DFT code.", "cubic_cell_side_angstrom": 11.571, "positions_angstrom": {"Ba": [[2.76, 10.4, 1.09], [7.19, 3.97, 3.74], [5.29, 1.14, 7.47], [9.52, 9.32, 1.4], [11.44, 1.47, 0.1], [9.58, 11.31, 8.69], [6.16, 7.05, 6.56], [1.52, 7.01, 7.32]], "O": [[2.37, 9.19, 3.39], [9.5, 0.39, 2.12], [0.14, 8.15, 0.65], [1.7, 3.12, 8.57], [0.65, 2.33, 6.37], [2.51, 5.09, 5.11], [6.51, 4.16, 7.94], [3.29, 2.96, 6.37], [5.91, 1.68, 4.96], [10.51, 7.47, 6.11], [7.05, 3.72, 10.61], [8.47, 5.83, 10.25], [5.36, 5.61, 9.73], [8.14, 6.05, 5.16], [9.31, 4.09, 7.54], [11.42, 5.01, 6.06], [1.15, 5.9, 2.08], [8.58, 6.49, 7.77], [7.88, 0.75, 0.05], [0.24, 9.55, 8.5], [4.18, 5.24, 7.28], [2.84, 5.58, 9.49], [2.56, 7.03, 0.06], [8.71, 9.03, 7.63], [3.61, 6.14, 2.95], [0.42, 7.0, 9.97], [1.1, 11.15, 4.76], [2.61, 2.13, 11.35], [3.0, 3.41, 2.31], [10.24, 10.8, 6.26], [4.18, 1.02, 2.34], [6.38, 10.98, 9.78], [0.52, 11.5, 2.16], [5.45, 9.95, 7.21], [3.73, 10.9, 9.19], [7.92, 8.78, 5.01], [0.64, 0.55, 9.24], [5.6, 8.02, 4.29], [7.87, 1.74, 8.39], [7.56, 8.18, 11.27], [4.7, 8.82, 10.94], [1.11, 4.45, 11.16], [2.56, 0.79, 7.43], [8.9, 2.87, 1.28], [6.52, 8.12, 8.96], [10.45, 5.51, 0.6], [9.43, 3.93, 5.01], [7.01, 1.33, 2.52], [1.82, 9.8, 10.39], [5.32, 6.65, 0.38], [5.24, 1.23, 11.44], [7.25, 8.39, 2.37], [2.18, 9.83, 6.97], [5.12, 4.57, 4.98], [4.03, 4.19, 11.47], [10.8, 10.54, 11.07], [0.6, 3.75, 3.58], [7.51, 5.25, 1.16], [6.19, 10.49, 0.78], [10.58, 1.57, 4.37], [3.82, 8.01, 8.79], [4.54, 8.75, 2.05], [10.23, 9.77, 3.89], [4.29, 3.23, 9.06], [6.54, 10.51, 3.75], [9.73, 8.51, 9.96], [5.64, 3.5, 1.51], [4.09, 11.16, 4.71], [3.27, 8.17, 5.39], [9.56, 3.31, 10.25]], "Si": [[6.85, 8.94, 3.84], [2.02, 2.28, 7.2], [5.04, 4.53, 8.51], [8.33, 1.34, 1.55], [3.82, 4.43, 5.85], [6.41, 0.11, 11.25]], "Ta": [[2.54, 3.79, 10.12], [8.16, 3.45, 8.83], [11.18, 3.29, 5.09], [6.09, 8.54, 0.75], [3.81, 7.87, 3.55], [9.53, 5.63, 6.26], [11.07, 11.45, 3.69], [8.98, 4.53, 0.07], [0.05, 9.01, 10.35], [5.11, 9.61, 8.93], [5.57, 0.54, 3.64], [2.61, 10.12, 5.16], [0.67, 6.34, 0.19], [9.56, 9.14, 5.97], [5.95, 4.79, 0.12], [1.81, 10.85, 8.64], [3.95, 6.98, 10.4], [2.17, 4.8, 3.17], [8.29, 7.56, 9.32], [4.11, 2.39, 0.98]]}}, "density": {"method": "The volume that VASP's r²SCAN+rVV10 gave after the learned potential's quench.", "known_error": "It was 4% from the measured density (root mean square) in 45 oxide glasses and dense films.", "g_per_cm3": 6.44}, "thermal_conductivity": {"method": "Calculated by the harmonic theory of Allen and Feldman, in r²SCAN+rVV10 without spin, by our plane-wave PAW DFT code. That relaxed the cell's atoms again at its volume, to 0.003 eV/Å, and found its force constants by perturbation theory, at 500 eV and Γ. They were interpolated to 4×4×4 wavevectors, with the long-ranged forces of the Born charges. A mode's diffusivity sums its couplings to the others by the heat flux, and we gave that sum's delta function a Gaussian's standard deviation of 1.1 meV, which is four spacings of the lower half of the modes. The modes have Bose–Einstein statistics, and the structure is frozen at every temperature. Anharmonicity, the long free paths of sound waves, any electrons' heat and a film's interfaces are left out.", "known_error": "It usually reads low, and it failed its check on films. For about 55 bulk oxide glasses at room temperature, it gave a median 0.8 of the measured value, and 0.65 to 1.1 for eight in ten. About a quarter of those were measured as diffusivities, which we multiplied by our own heat capacities. For 19 oxide and nitride films the median was 0.8 too, but that range was 0.5 to 1.6, and it predicted the changes between one laboratory's films no better than assuming none. In–Zn and In–Ga–Zn oxides read 0.45 to 0.75, and no oxide of Hf or Zr could be checked. Other temperatures are nearly unchecked, and the cold values can be much lower still, as Si₃N₄'s was at 100 K.", "at_300_k_w_per_m_k": 0.557, "along_x_y_and_z_at_300_k_w_per_m_k": [0.569, 0.566, 0.537], "by_temperature_w_per_m_k": {"100 K": 0.306, "150 K": 0.402, "200 K": 0.47, "250 K": 0.52, "300 K": 0.557, "400 K": 0.607, "500 K": 0.636, "600 K": 0.655}}, "dielectric_response": {"method": "Perturbation theory in r²SCAN+rVV10 by our DFT code, on a shifted 2×2×2 mesh, with the ions' part from the harmonic modes at Γ. One soft mode can dominate that part in a cell.", "known_error": "These weren't themselves checked against measurements. In 356 oxide cells both constants were a median 2% above those of a method in VASP, whose static constant erred by about 25% against measured oxides. That one was 1.6 to 1.8 times too high for five of nine films with much La or Zr, and only 0.4 to 0.6 of the four highest measured constants, those of Nb₂O₅, SrTa₂O₆, LaLuO₃ and a bismuth borate.", "electronic_dielectric_constant": 3.63, "static_dielectric_constant": 15.2, "mean_born_charges_e": {"Ba": 2.84, "O": -2.25, "Si": 3.67, "Ta": 5.63}}, "run_times": ["r²SCAN+rVV10 relaxation, perturbation theory with a field and Allen–Feldman sums in our DFT code (104 atoms): 798 s on 16 vCPUs (AMD EPYC)."]}